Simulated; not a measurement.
{"formula": "SrRhPt2Ga4", "space_group": "R-3m", "property": "optical response and colour of a metal", "method": {"name": "r²SCAN", "program": "dft", "known_error": "In our tests on 21 metals, its reflectance near 633 nm missed the measured one by 4 percentage points in the median, but by 19 to 28 in copper, TiN and AuAl₂, and in an earlier test by 38 in VN."}, "notes": ["The spectrum is that of independent particles, without local fields or spin–orbit coupling. The free electrons' damping isn't calculated, but taken as 0.1 eV. The transitions between bands are smeared by 0.1 eV, and their lifetimes, which would smooth peaks and dips, are left out.", "A reflectance is a flat surface's at normal incidence, and the colour is that of its mirror reflection in daylight. They and ε are means over polarisations. The film is free-standing and has that mean ε, and the sunlight is AM1.5G. The sphere is far smaller than the wavelength, and a value for a range is a mean over photon energy. The dip is the lowest clear local minimum from 390 to 750 nm, and its place is only rough.", "The lowest plasmon is taken as the first energy at which ε₁ rises through zero with an ε₂ under 2, or under 5 if that zero is sharp. The strongest peak of energy loss can lie far higher. Over 8 eV ε₁ often grazes zero, so the plasmon can be many eV wide, and another zero could have counted. Its energy hasn't been tested against measurement."], "values": {"unscreened_plasma_energy_of_free_electrons_eV": 4.67, "least_unscreened_plasma_energy_over_polarisations_eV": 2.36, "polarisation_of_plasmon_and_onset": "across c", "lowest_plasmon_eV": 14.32, "interband_onset_eV": null, "reflectance_percent": {"450 nm": 43, "550 nm": 52, "633 nm": 56, "650 nm": 56}, "permittivity_at_633_nm": {"ε1": -0.28, "ε2": 15}, "dip_in_reflectance": {"wavelength_nm": 410, "reflectance_percent": 33}, "interband_ε2": {"0.5 eV": 30, "0.75 eV": 28, "1 eV": 31, "1.25 eV": 24, "1.5 eV": 16, "2 eV": 15, "3 eV": 7.2, "5 eV": 6.7}, "plasmonic_quality_−ε1/ε2_at_633_nm": 0.02, "colour_CIELAB": {"L*": 78, "a*": 0, "b*": 11, "C*": 11}, "sunlight_absorbed_by_an_opaque_piece_percent": 44, "daylight_through_a_10_nm_film_percent": 33, "width_of_hyperbolic_range_eV": 0.0, "absorption_of_a_small_sphere_in_water_um2_per_um3": {"400 to 700 nm": 22, "700 to 1350 nm": 6.0}, "mean_interband_ε2_from_800_to_2500_nm": 26}, "structure": {"cell": {"a": 4.247, "c": 28.158}, "sites": [["Sr", "3a", 0, 0, 0], ["Rh", "3b", 0, 0, 0.5], ["Pt", "6c", 0, 0, 0.2291], ["Ga", "6c", 0, 0, 0.1341], ["Ga", "6c", 0, 0, 0.4065]], "relaxed_in": "r²SCAN", "starting_structure": "a calculated one from the Alexandria database"}, "ground_state": {"method": "r²SCAN", "program": "dft", "energy_above_hull_meV_per_atom": 100, "magnetic_order": "none"}, "notes_on_the_results": {"notes": ["The free electrons' plasma energy is 4.67 eV (5.5 across c and 2.4 along c). The plasmon is given for light polarised across c, where the crystal conducts best. That polarisation's ε₁ first rises through zero at 2.91 eV, but with an ε₂ of 7.1 that is too damped to count as a plasmon. The lowest zero that is sharp, or has little loss, is the plasmon at 14.32 eV.", "Up to 8 eV, the mean ε₂ of the transitions between bands has a local peak of 11 at 3.4 eV. For light polarised across c, the ε₂ of the transitions between bands is already over 1 at 0.3 eV, the lowest energy that is looked at, so no onset is given. A clear window, in which it stays under 1 just above the plasmon, is looked for only where the plasmon lies under 5 eV.", "At 633 nm, by axis, ε is −7.9 + 14i across c and 15 + 15i along c. Depending on the polarisation, it reflects 62% across c and 45% along c, a contrast of 17 points.", "Between 0.5 and 5 eV, a small sphere of it in water absorbs with its most prominent peak at 2.84 eV, where its cross-section for each volume is 35 μm² per μm³ and ε is −1.0 + 7.3i for the polarisation that absorbs most. By 5 eV that cross-section has risen further, to 56. The sphere's plasmon needs ε₁ near −3.5 and a small ε₂.", "From 0.52 eV to 2.90 eV, ε₁ is negative for one polarisation and positive for another, and that is the widest of several such stretches. But to count as hyperbolic it has to be larger in size than ε₂ in both, and no such range is 0.05 eV wide. Within that stretch it comes nearest at 1.92 eV, where ε is −8.4 + 15i across c and 15 + 12i along c."]}, "run_times": {"this_property": ["r²SCAN single point with independent-particle optics (8 atoms, 400 k-points, 123 bands, k·p interpolation between the k-points): 49 s on 4 vCPUs (AMD EPYC)."]}}